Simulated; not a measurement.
{"formula": "AgPdF4", "space_group": "C2/c", "property": "relaxed structure and formation energy", "method": {"name": "r²SCAN", "program": "dft", "known_error": "On oxides and halides in our tests, it missed measured formation enthalpies by 0.07 eV per atom and volumes by 1% on average. Its competing phases and elements may have used any of our builds. Put on one zero, their energies agreed within 0.13 meV per atom in nine of ten, but about one magnetic run in fifty ended in another state."}, "notes": ["The hull is built from a list of measured and predicted phases of these elements, in the same method. Most of those were relaxed by a learned potential and then loosely by DFT, which in a few left the potential's cell as it was.", "In our tests the cohesive energies of 22 transition metals missed by 0.4 eV per atom on average, and a compound carries its elements' errors in proportion.", "A label such as F1 counts that element's sites, in the structure's order.", "The formation energy is relative to fcc Ag, fcc Pd (ferromagnetic in r²SCAN, unlike the real metal; the moments lower that metal by about 10 meV per Pd atom) and F₂ molecules.", "Its gap is called direct or indirect in the zone of the magnetic cell, which is twice as large as the crystal's primitive cell and folds its bands.", "r²SCAN can choose the wrong magnetic order, or give one to a crystal that really has none."], "caution": "Some of these results are doubtful; see the notes after them.", "structure": {"cell": {"a": 7.368, "b": 10.86, "c": 5.586, "beta": 130.52}, "sites": [["Ag", "4e", 0, 0.1653, 0.25], ["Pd", "4e", 0, 0.5799, 0.25], ["F", "8f", 0.178, 0.2972, 0.7212], ["F", "8f", 0.203, 0.4529, 0.2636]], "relaxed_in": "r²SCAN", "before_relaxation": {"source": "a calculated one from the Alexandria database", "space_group": "C2/c", "cell": {"a": 7.421, "b": 11.356, "c": 5.642, "beta": 130.08}, "sites": [["Ag", "4e", 0, 0.1652, 0.25], ["Pd", "4e", 0, 0.577, 0.25], ["F", "8f", 0.18, 0.3029, 0.7205], ["F", "8f", 0.2052, 0.4534, 0.2646]]}}, "values": {"formation_energy_eV_per_atom": -1.382, "energy_above_hull_meV_per_atom": 48, "cohesive_energy_eV_per_atom": 3.13, "band_gap_eV": 0.76, "gap_is_direct": false, "least_direct_gap_eV": 0.84, "density_g_per_cm3": 5.67, "volume_Å3_per_atom": 14.16, "magnetic_order": "antiferromagnetic", "kind_of_order_is_decided_in_this_method": true, "net_moment_μB_per_formula_unit": 0.0, "dimensions_of_bonding": 3, "is_polar": false, "nearest_neighbours_Å": {"Pd–F": 1.95, "Ag–F": 2.31}, "neighbours": {"Ag": "6 F (2 at 2.31, 2 at 2.47 and 2 at 2.49 Å)", "Pd": "6 F (2 at 1.95, 2 at 2.00 and 2 at 2.24 Å)", "F1": "1 Pd at 1.95 Å and 2 Ag at 2.31 and 2.49 Å", "F2": "2 Pd at 2.00 and 2.24 Å (102° apart) and 1 Ag at 2.47 Å"}, "shortest_distances_of_other_pairs_Å": {"Pd–Pd": 3.29, "Ag–Ag": 3.37, "Ag–Pd": 3.8}, "lowest_mixture_of_other_formulas": [{"formula": "Ag2PdF6", "space_group": "P4_2/mnm", "share_of_atoms": 0.75, "formation_energy_eV_per_atom": -1.435, "structure_is_from": "OQMD"}, {"formula": "PdF2", "space_group": "Pa-3", "share_of_atoms": 0.25, "formation_energy_eV_per_atom": -1.412, "structure_is_from": "the Materials Project"}], "energy_above_that_mixture_meV_per_atom": 48}, "notes_on_the_results": {"notes": ["DFT reaches this structure both by itself and after a learned potential has taken the relaxation's first steps. No distortion of lower symmetry was looked for, except any that an order of spins or orbitals brings, so the crystal may be unstable against one.", "Through its 6 F, Ag shares edges with 2 Ag, and corners with 8 Pd. Through its 6 F, Pd shares edges with 2 Pd, and corners with 8 Ag.", "Another structure of this formula, one from Alexandria in space group P2_1/c, lies 36 meV per atom below the crystal. That structure has a formation energy of −1.418 eV per atom and 13.5 Å³ per atom, and is listed with 12 atoms in its primitive cell. On its own mesh of k-points, that structure's gap is 0.2 eV in r²SCAN (a full calculation may find another magnetic order, and a gap that differs by about 1 eV).", "The PdF₂ in the mixture lies 2 meV per atom below its usual form, which is in space group P4_2/mnm (COD 2310524).", "In its magnetic order, a distortion strains the crystal by up to 0.2%, which is averaged out in the structure that is given.", "Without a U, the gap in r²SCAN of a compound with moments on an open d shell can be several times too narrow."]}, "run_times": {"relaxation_and_ground_state": ["The learned potential PET-MAD, first guess at the structure, which DFT may not use (12 atoms): 13 s on 4 vCPUs (Intel Xeon).", "r²SCAN single point, 9 runs (12 atoms): from 12 s (75 k-points, light settings) to 30 s (75 k-points, spin-polarised, light settings) on 4 vCPUs (Intel Xeon), summing to 3.1 min.", "r²SCAN single point, 10 runs (spin-polarised): from 8 s to 28 s (both of those: 24 atoms, 40 k-points, light settings) on 16 vCPUs (Intel Xeon), summing to 3.1 min.", "r²SCAN relaxation, 6 runs (spin-polarised): from 18 s (12 atoms, 48 k-points, 7 steps) to 86 s (24 atoms, 128 k-points, 6 steps) on 16 vCPUs (Intel Xeon), summing to 4.0 min.", "r²SCAN single point with band energies, 2 runs (24 atoms, 128 k-points, spin-polarised): 46 s (bands at 45 k-points) and 90 s (bands at 227 k-points) on 16 vCPUs (Intel Xeon).", "Together these used 2.7 vCPU-hours."]}}